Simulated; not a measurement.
{"formula": "BaGa4Se7", "space_group": "Pc", "property": "infrared spectrum", "method": {"name": "r²SCAN+rVV10, from the harmonic vibrations at Γ and the Born charges, with the response to a field in r²SCAN", "program": "dft", "known_error": "In our tests of r²SCAN on 200 measured infrared and Raman lines of 41 crystals, half of the frequencies were within 1.6% and nine in ten within 7%, soft ones worst, but no intensity was compared with a measurement."}, "notes": ["By symmetry, the optical modes are 34A′ + 35A″, seen in both Raman and infrared spectra.", "Only a few kinds of bond are examined in naming a mode's motion, so it may also stretch others.", "The lines are at their harmonic, transverse frequencies. Stability away from Γ wasn't calculated. Intensities are areas, averaged over directions and for a mole of the formula as it's written. A relative one has the largest as 100. Brackets give the direction of the field that is absorbed. Only the main shares of the kinetic energy are given.", "The remaining notes are on the crystal's structure and ground state.", "The gap in r²SCAN+rVV10 is typically 20 to 30% too narrow, by our tests."], "caution": "Some of these results are doubtful; see the notes after them.", "structure": {"cell": {"a": 7.648, "b": 6.523, "c": 14.711, "beta": 121.09}, "sites": [["Ba", "2a", 0, 0.1457, 0], ["Ga", "2a", 0.0737, 0.3431, 0.3194], ["Ga", "2a", 0.3287, 0.1359, 0.8219], ["Ga", "2a", 0.558, 0.3351, 0.3059], ["Ga", "2a", 0.5669, 0.4896, 0.0471], ["Se", "2a", 0.2387, 0.3928, 0.5048], ["Se", "2a", 0.2366, 0.481, 0.7373], ["Se", "2a", 0.4673, 0.0097, 0.2231], ["Se", "2a", 0.5622, 0.1339, 0.0082], ["Se", "2a", 0.7492, 0.4696, 0.7429], ["Se", "2a", 0.7826, 0.3514, 0.4929], ["Se", "2a", 0.9968, 0.0041, 0.7672]], "relaxed_in": "r²SCAN+rVV10", "starting_structure": "a measured one from the Crystallography Open Database"}, "values": {"infrared_active_lines": 69, "strongest_line_cm-1": 215, "its_intensity_km_per_mol": 297, "total_intensity_km_per_mol": 2210, "highest_polar_longitudinal_frequency_cm-1": 299, "lines": [{"frequency_cm-1": 12, "symmetry": "A″ (∥ b)", "relative_intensity": 0, "raman_active": true, "kinetic_energy": "Se 53%, Ba 37%"}, {"frequency_cm-1": 24, "symmetry": "A′ (⊥ b)", "relative_intensity": 0, "raman_active": true, "kinetic_energy": "Se 49%, Ba 28%, Ga 23%"}, {"frequency_cm-1": 39, "symmetry": "A″ (∥ b)", "relative_intensity": 0, "raman_active": true, "kinetic_energy": "Ba 53%, Se 35%"}, {"frequency_cm-1": 40, "symmetry": "A′ (⊥ b)", "relative_intensity": 6, "raman_active": true, "kinetic_energy": "Se 47%, Ba 39%"}, {"frequency_cm-1": 46, "symmetry": "A′ (⊥ b)", "relative_intensity": 13, "raman_active": true, "kinetic_energy": "Ba 75%, Se 16%"}, {"frequency_cm-1": 46, "symmetry": "A″ (∥ b)", "relative_intensity": 14, "raman_active": true, "kinetic_energy": "Ba 75%, Se 16%"}, {"frequency_cm-1": 49, "symmetry": "A′ (⊥ b)", "relative_intensity": 3, "raman_active": true, "kinetic_energy": "Se 54%, Ba 31%"}, {"frequency_cm-1": 53, "symmetry": "A′ (⊥ b)", "relative_intensity": 5, "raman_active": true, "kinetic_energy": "Se 47%, Ba 32%, Ga 21%"}, {"frequency_cm-1": 55, "symmetry": "A″ (∥ b)", "relative_intensity": 0, "raman_active": true, "kinetic_energy": "Ba 45%, Se 33%, Ga 22%"}, {"frequency_cm-1": 57, "symmetry": "A′ (⊥ b)", "relative_intensity": 6, "raman_active": true, "kinetic_energy": "Se 51%, Ba 31%, Ga 18%"}, {"frequency_cm-1": 61, "symmetry": "A″ (∥ b)", "relative_intensity": 0, "raman_active": true, "kinetic_energy": "Se 72%, Ga 23%"}, {"frequency_cm-1": 64, "symmetry": "A′ (⊥ b)", "relative_intensity": 0, "raman_active": true, "kinetic_energy": "Se 62%, Ga 27%"}, {"frequency_cm-1": 65, "symmetry": "A″ (∥ b)", "relative_intensity": 2, "raman_active": true, "kinetic_energy": "Se 70%, Ga 27%"}, {"frequency_cm-1": 69, "symmetry": "A″ (∥ b)", "relative_intensity": 0, "raman_active": true, "kinetic_energy": "Se 71%, Ga 21%"}, {"frequency_cm-1": 70, "symmetry": "A′ (⊥ b)", "relative_intensity": 3, "raman_active": true, "kinetic_energy": "Se 61%, Ga 34%"}, {"frequency_cm-1": 75, "symmetry": "A″ (∥ b)", "relative_intensity": 0, "raman_active": true, "kinetic_energy": "Se 51%, Ba 26%, Ga 23%"}, {"frequency_cm-1": 76, "symmetry": "A′ (⊥ b)", "relative_intensity": 2, "raman_active": true, "kinetic_energy": "Se 67%, Ga 31%"}, {"frequency_cm-1": 81, "symmetry": "A″ (∥ b)", "relative_intensity": 0, "raman_active": true, "kinetic_energy": "Se 57%, Ga 33%"}, {"frequency_cm-1": 87, "symmetry": "A″ (∥ b)", "relative_intensity": 0, "raman_active": true, "kinetic_energy": "Se 59%, Ga 36%"}, {"frequency_cm-1": 87, "symmetry": "A′ (⊥ b)", "relative_intensity": 23, "raman_active": true, "kinetic_energy": "Se 61%, Ga 31%"}, {"frequency_cm-1": 90, "symmetry": "A″ (∥ b)", "relative_intensity": 1, "raman_active": true, "kinetic_energy": "Se 66%, Ga 31%"}, {"frequency_cm-1": 90, "symmetry": "A′ (⊥ b)", "relative_intensity": 12, "raman_active": true, "kinetic_energy": "Se 57%, Ga 42%"}, {"frequency_cm-1": 92, "symmetry": "A′ (⊥ b)", "relative_intensity": 2, "raman_active": true, "kinetic_energy": "Se 66%, Ga 30%"}, {"frequency_cm-1": 94, "symmetry": "A″ (∥ b)", "relative_intensity": 0, "raman_active": true, "kinetic_energy": "Se 67%, Ga 31%"}, {"frequency_cm-1": 97, "symmetry": "A″ (∥ b)", "relative_intensity": 2, "raman_active": true, "kinetic_energy": "Se 65%, Ga 29%"}, {"frequency_cm-1": 99, "symmetry": "A′ (⊥ b)", "relative_intensity": 6, "raman_active": true, "kinetic_energy": "Se 84%"}, {"frequency_cm-1": 109, "symmetry": "A′ (⊥ b)", "relative_intensity": 6, "raman_active": true, "kinetic_energy": "Se 79%, Ga 18%"}, {"frequency_cm-1": 109, "symmetry": "A′ (⊥ b)", "relative_intensity": 0, "raman_active": true, "kinetic_energy": "Se 70%, Ga 29%"}, {"frequency_cm-1": 111, "symmetry": "A″ (∥ b)", "relative_intensity": 18, "raman_active": true, "kinetic_energy": "Se 82%, Ga 16%"}, {"frequency_cm-1": 112, "symmetry": "A″ (∥ b)", "relative_intensity": 0, "raman_active": true, "kinetic_energy": "Se 60%, Ga 37%"}, {"frequency_cm-1": 114, "symmetry": "A″ (∥ b)", "relative_intensity": 0, "raman_active": true, "kinetic_energy": "Se 82%, Ga 16%"}, {"frequency_cm-1": 117, "symmetry": "A″ (∥ b)", "relative_intensity": 3, "raman_active": true, "kinetic_energy": "Se 66%, Ga 33%"}, {"frequency_cm-1": 118, "symmetry": "A′ (⊥ b)", "relative_intensity": 4, "raman_active": true, "kinetic_energy": "Se 81%, Ga 19%"}, {"frequency_cm-1": 121, "symmetry": "A″ (∥ b)", "relative_intensity": 3, "raman_active": true, "kinetic_energy": "Se 52%, Ga 47%"}, {"frequency_cm-1": 124, "symmetry": "A′ (⊥ b)", "relative_intensity": 0, "raman_active": true, "kinetic_energy": "Se 70%, Ga 29%"}, {"frequency_cm-1": 132, "symmetry": "A″ (∥ b)", "relative_intensity": 6, "raman_active": true, "kinetic_energy": "Se 65%, Ga 35%"}, {"frequency_cm-1": 137, "symmetry": "A′ (⊥ b)", "relative_intensity": 0, "raman_active": true, "kinetic_energy": "Se 62%, Ga 38%"}, {"frequency_cm-1": 175, "symmetry": "A″ (∥ b)", "relative_intensity": 6, "raman_active": true, "kinetic_energy": "Se 86%"}, {"frequency_cm-1": 181, "symmetry": "A′ (⊥ b)", "relative_intensity": 0, "raman_active": true, "kinetic_energy": "Se 83%, Ga 17%"}, {"frequency_cm-1": 188, "symmetry": "A″ (∥ b)", "relative_intensity": 4, "raman_active": true, "kinetic_energy": "Se 82%, Ga 18%"}, {"frequency_cm-1": 192, "symmetry": "A″ (∥ b)", "relative_intensity": 0, "raman_active": true, "kinetic_energy": "Se 98%"}, {"frequency_cm-1": 197, "symmetry": "A″ (∥ b)", "relative_intensity": 3, "raman_active": true, "kinetic_energy": "Se 95%"}, {"frequency_cm-1": 197, "symmetry": "A′ (⊥ b)", "relative_intensity": 10, "raman_active": true, "kinetic_energy": "Se 89%"}, {"frequency_cm-1": 200, "symmetry": "A′ (⊥ b)", "relative_intensity": 0, "raman_active": true, "kinetic_energy": "Se 98%"}, {"frequency_cm-1": 206, "symmetry": "A′ (⊥ b)", "relative_intensity": 67, "raman_active": true, "kinetic_energy": "Se 62%, Ga 38%", "motion": "stretches Ga–Se"}, {"frequency_cm-1": 210, "symmetry": "A′ (⊥ b)", "relative_intensity": 3, "raman_active": true, "kinetic_energy": "Se 95%", "motion": "stretches Ga–Se"}, {"frequency_cm-1": 213, "symmetry": "A″ (∥ b)", "relative_intensity": 50, "raman_active": true, "kinetic_energy": "Se 61%, Ga 39%", "motion": "stretches Ga–Se"}, {"frequency_cm-1": 215, "symmetry": "A′ (⊥ b)", "relative_intensity": 100, "raman_active": true, "kinetic_energy": "Se 54%, Ga 46%", "motion": "stretches Ga–Se"}, {"frequency_cm-1": 215, "symmetry": "A″ (∥ b)", "relative_intensity": 8, "raman_active": true, "kinetic_energy": "Se 57%, Ga 43%", "motion": "stretches Ga–Se"}, {"frequency_cm-1": 216, "symmetry": "A′ (⊥ b)", "relative_intensity": 6, "raman_active": true, "kinetic_energy": "Se 67%, Ga 33%", "motion": "stretches Ga–Se"}, {"frequency_cm-1": 225, "symmetry": "A″ (∥ b)", "relative_intensity": 2, "raman_active": true, "kinetic_energy": "Ga 59%, Se 41%", "motion": "stretches Ga–Se"}, {"frequency_cm-1": 229, "symmetry": "A′ (⊥ b)", "relative_intensity": 4, "raman_active": true, "kinetic_energy": "Ga 71%, Se 29%", "motion": "stretches Ga–Se"}, {"frequency_cm-1": 229, "symmetry": "A″ (∥ b)", "relative_intensity": 2, "raman_active": true, "kinetic_energy": "Se 60%, Ga 40%", "motion": "stretches Ga–Se"}, {"frequency_cm-1": 244, "symmetry": "A′ (⊥ b)", "relative_intensity": 3, "raman_active": true, "kinetic_energy": "Se 51%, Ga 49%", "motion": "stretches Ga–Se"}, {"frequency_cm-1": 246, "symmetry": "A″ (∥ b)", "relative_intensity": 31, "raman_active": true, "kinetic_energy": "Se 50%, Ga 50%", "motion": "stretches Ga–Se"}, {"frequency_cm-1": 248, "symmetry": "A′ (⊥ b)", "relative_intensity": 7, "raman_active": true, "kinetic_energy": "Ga 52%, Se 48%", "motion": "stretches Ga–Se"}, {"frequency_cm-1": 250, "symmetry": "A″ (∥ b)", "relative_intensity": 8, "raman_active": true, "kinetic_energy": "Se 51%, Ga 49%", "motion": "stretches Ga–Se"}, {"frequency_cm-1": 256, "symmetry": "A′ (⊥ b)", "relative_intensity": 14, "raman_active": true, "kinetic_energy": "Ga 57%, Se 43%", "motion": "stretches Ga–Se"}, {"frequency_cm-1": 257, "symmetry": "A″ (∥ b)", "relative_intensity": 44, "raman_active": true, "kinetic_energy": "Ga 54%, Se 46%", "motion": "stretches Ga–Se"}, {"frequency_cm-1": 262, "symmetry": "A′ (⊥ b)", "relative_intensity": 12, "raman_active": true, "kinetic_energy": "Ga 63%, Se 37%", "motion": "stretches Ga–Se"}, {"frequency_cm-1": 267, "symmetry": "A′ (⊥ b)", "relative_intensity": 66, "raman_active": true, "kinetic_energy": "Ga 63%, Se 37%", "motion": "stretches Ga–Se"}, {"frequency_cm-1": 268, "symmetry": "A″ (∥ b)", "relative_intensity": 0, "raman_active": true, "kinetic_energy": "Ga 60%, Se 40%", "motion": "stretches Ga–Se"}, {"frequency_cm-1": 269, "symmetry": "A″ (∥ b)", "relative_intensity": 34, "raman_active": true, "kinetic_energy": "Ga 61%, Se 39%", "motion": "stretches Ga–Se"}, {"frequency_cm-1": 275, "symmetry": "A″ (∥ b)", "relative_intensity": 0, "raman_active": true, "kinetic_energy": "Ga 62%, Se 38%", "motion": "stretches Ga–Se"}, {"frequency_cm-1": 276, "symmetry": "A″ (∥ b)", "relative_intensity": 0, "raman_active": true, "kinetic_energy": "Ga 63%, Se 37%", "motion": "stretches Ga–Se"}, {"frequency_cm-1": 277, "symmetry": "A′ (⊥ b)", "relative_intensity": 23, "raman_active": true, "kinetic_energy": "Ga 62%, Se 38%", "motion": "stretches Ga–Se"}, {"frequency_cm-1": 283, "symmetry": "A′ (⊥ b)", "relative_intensity": 31, "raman_active": true, "kinetic_energy": "Ga 64%, Se 36%", "motion": "stretches Ga–Se"}, {"frequency_cm-1": 286, "symmetry": "A′ (⊥ b)", "relative_intensity": 54, "raman_active": true, "kinetic_energy": "Ga 65%, Se 35%", "motion": "stretches Ga–Se"}, {"frequency_cm-1": 298, "symmetry": "A″ (∥ b)", "relative_intensity": 4, "raman_active": true, "kinetic_energy": "Ga 62%, Se 38%", "motion": "stretches Ga–Se"}]}, "ground_state": {"method": "r²SCAN+rVV10", "program": "dft", "energy_above_hull_meV_per_atom": 2, "magnetic_order": "none"}, "notes_on_the_results": {"notes": ["The Born charges, as means over directions and each element's atoms, are 3.00 for Ba, 2.48 for Ga and −1.84 for Se. A line's dipole needn't follow from the mean Born charges, since their principal values run from 2.05 to 3.05 for Ga and from −2.70 to −1.14 for Se.", "The lowest vibration at Γ, at 12 cm⁻¹, is too near zero to tell whether the crystal would distort."]}, "run_times": {"this_property": ["r²SCAN+rVV10 finite-difference Γ-point phonons with their ground state (24 atoms, 24 k-points): 11 min on 16 vCPUs (AMD EPYC).", "r²SCAN DFPT permittivity and Born charges with their ground state (24 atoms, 24 k-points, further k-points of its own for the field's response): 6.2 min on 16 vCPUs (Intel Xeon).", "Together these used 4.5 vCPU-hours."]}}